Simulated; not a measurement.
{"formula": "K4NdDy3Te8", "space_group": "R-3m", "property": "vacancy", "of": {"defect": "K vacancy", "site": ["K", "9e", 0.5, 0, 0], "charge": 0}, "method": {"name": "r²SCAN+rVV10 supercell, relaxed in a fixed cell", "program": "our DFT code", "known_error": "In 25 pure metals the vacancy's energy was 0.3 eV from the measured one on average and up to 1.1 eV off, and five vacancies other than O's in compounds with a gap were 0.2 to 1.1 eV too low; no alloy or metallic compound was checked, and of magnetic compounds only two oxides, whose O vacancies were 0.3 and 0.9 eV too high."}, "notes": ["It is in a supercell of 64 atoms that repeats every 13.2 Å.", "In the compound the chemical potential of K is at most its element's, and wherever it is lower, the vacancy costs less by as much.", "This functional tends to spread holes that may really be localised, with a distortion and a deep level, and no starting structure was made to localise a single one.", "Only the neutral defect was calculated, though in a crystal with a gap a charged one may cost less.", "An element's sites are numbered in the order in which the structure lists them.", "The values leave out spin–orbit coupling.", "The remaining notes are on the crystal's structure and ground state.", "Nd and Dy are calculated as trivalent, with their 4f electrons held in the core, so those moments and levels are left out. Their PAW files are pslibrary's, regenerated with an added f projector that was set by agreement with VASP.", "The gap in r²SCAN+rVV10 is typically 20 to 30% too narrow, by our tests.", "With spin–orbit coupling a gap in r²SCAN+rVV10 is usually too narrow, so it needn't be nearer the real one than the gap without.", "The ground state's values with spin–orbit coupling are our DFT code's without it, plus the changes that VASP finds in r²SCAN, since our DFT code can't add it with our PAW files that hold 4f electrons in the core."], "caution": "The crystal's structure or ground state is in some doubt; see the notes after the results.", "values": {"formation_energy_with_its_atom_put_in_its_element_eV": 3.15, "the_same_with_no_atom_moved_eV": 3.22, "element_as": "bcc K (space group Im-3m)", "change_of_net_moment_without_4f_moments_muB": null}, "structure": {"cell": {"a": 8.97, "c": 24.311}, "sites": [["K", "3a", 0, 0, 0], ["K", "9e", 0.5, 0, 0], ["Nd", "3b", 0, 0, 0.5], ["Dy", "9d", 0.5, 0, 0.5], ["Te", "6c", 0, 0, 0.2368], ["Te", "18h", 0.1632, 0.8368, 0.0953]], "relaxed_in": "r²SCAN+rVV10", "starting_structure": "a calculated one from the Alexandria database"}, "ground_state": {"method": "r²SCAN+rVV10", "program": "our DFT code", "energy_above_hull_meV_per_atom": 2, "magnetic_order_without_4f_moments": "none"}, "notes_on_the_results": {"notes": ["Of the sites that DFT relaxed, the cheapest is K2.", "Relaxing moves the nearest atoms: 6 Te by 0.02 Å outwards.", "It has no moment in this cell, where both spins share an odd number of electrons equally, though a lone vacancy would have at least one unpaired. The crystal's gap in r²SCAN+rVV10 is 1.52 eV, and the vacancy leaves 1.0 holes in the valence band or near it. Electrons or holes crowd the band of so small a cell, and an estimate of that, 0.05 eV, has been taken off the energy.", "A learned potential (PET-OMat) gave DFT its first guesses, and found no other low minimum by pushing the atoms around this vacancy. Also relaxed: K1, at the same energy (its largest move is K's 0.12 Å).", "The 4f electrons of Nd and Dy are held in the core, so a vacancy's electrons or holes can't change their number here. If they do in the real crystal, the vacancy takes less energy.", "The remaining notes are on the crystal's structure and ground state.", "The ground state's band edges weren't searched for again with spin–orbit coupling, so its gap with that may be too wide."]}, "run_times": {"this_property": ["The learned potential PET-OMat, relaxations of a supercell with a vacancy (63 atoms, 2 defect positions): 41 s on 16 vCPUs (AMD EPYC).", "Our DFT code, r²SCAN+rVV10 relaxation in a fixed cell, 3 runs (4 k-points): from 24 s (63 atoms, 5 steps) to 59 s (64 atoms, 4 steps) on 16 vCPUs (Intel Xeon), summing to 1.8 min.", "Our DFT code, r²SCAN+rVV10 single point, 8 runs (63 atoms): from 17 s (4 k-points) to 56 s (4 k-points, spin-polarised) on 16 vCPUs, summing to 4.8 min.", "Our DFT code, r²SCAN+rVV10 single point, 2 runs (16 atoms): 17 s (16 k-points) and 28 s (32 k-points) on 4 vCPUs (Intel Xeon).", "Together these used 2.0 vCPU-hours.", "Its runs, timed or not, include those on the perfect crystal, but not any shared ones behind its element's energy."]}}